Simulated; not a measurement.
{"formula": "Cu3Sn", "space_group": "P6_3/mmc", "property": "dilute substitutional solute", "of": {"solute": "Pt"}, "method": {"name": "r²SCAN supercell, relaxed in a fixed cell and corrected for its strain", "program": "dft", "known_error": "In pure non-magnetic metals, plain r²SCAN missed 22 measured heats of solution by 0.13 eV on average and up to 0.5, 32 changes of volume by 0.6 Å³ and up to 3.8, with transition metals' the worst, and 18 bindings with a vacancy by 0.07 eV and up to 0.2, and all three heats at saturation were 0.3 to 0.7 eV too high; no compound was checked."}, "notes": ["One atom of Pt took the place of one of Cu or Sn in a supercell of 48 atoms that repeats every 9.5 Å, and the atoms were relaxed in the fixed cell. Each of two unlike sites was calculated.", "The values leave out spin–orbit coupling.", "The remaining notes are on the crystal's structure and ground state.", "r²SCAN puts grey tin, the reference for Sn, about 0.1 eV per atom too far below white tin, the metal (against the real difference in Mehl et al., arXiv:2010.07168). So a metal's formation energy can be about 0.1 eV too high for each Sn atom, as our fit to measured intermetallics also finds, with a wide scatter. That changes its energy above the hull only where elemental Sn is a competing phase."], "values": {"replaces": "Cu", "heat_of_solution_from_its_element_eV": -0.81, "chemical_potential_of_the_replaced_atom_for_that_heat_from_its_element_eV": 0.0, "heat_of_solution_at_saturation_eV": 0.51, "change_of_volume_Å3_per_solute_atom": 3.9}, "structure": {"cell": {"a": 5.512, "c": 4.27}, "sites": [["Cu", "6h", 0.8446, 0.6892, 0.25], ["Sn", "2c", "1/3", "2/3", 0.25]], "relaxed_in": "r²SCAN", "starting_structure": "a calculated one from the Materials Project"}, "ground_state": {"method": "r²SCAN", "program": "dft", "energy_above_hull_meV_per_atom": 26, "magnetic_order": "none"}, "notes_on_the_results": {"notes": ["Its heat of solution on Cu is −0.81 eV, counted from fcc Pt (space group Fm-3m), so dissolving it gives off heat. By these energies the host lies above a mixture of other phases, and so can't grow in equilibrium. The conditions that those would set stand in for its growth, with a chemical potential, counted from the element at 0 K, of 0.00 eV for Cu. The heat would be −0.49 eV on Sn. At saturation the heat on Cu is 0.51 eV, with chemical potentials, counted from the elements at 0 K, of −1.32 eV for Pt and 0.00 eV for Cu, in equilibrium with elemental Cu, elemental Sn and solid PtSn₂ from the Materials Project. The higher the heat at saturation, the less dissolves. The host lies 26 meV per atom above its competing phases of other formulas, and is taken as level with them for the chemical potentials, which is a convention: setting them by the host and some of those phases could move a heat by many times that much.", "With the Pt on Cu, relaxing moves the nearest atoms: 8 Cu by 0.04 Å outwards; 4 Sn by 0.03 Å outwards on average. The Pt ends 0.12 Å off the site, and as nearest neighbours has 8 Cu at 2.68 to 2.88 Å and 4 Sn at 2.70 to 2.77 Å. By the cell's stress and the host's bulk modulus, each atom of Pt would swell the crystal by 3.9 Å³, or 28% of a mean atom's volume. The Pt has next to no moment.", "On Sn the Pt would change the volume by −6.1 Å³, and has 12 Cu at 2.67 Å.", "No site between the atoms was calculated. Each cell was relaxed again after the Pt had been pushed 0.3 Å off its place, so that no symmetry could hold it. That gained no more than 0.02 eV. A lower form may still have been missed. Zero-point motion and the entropy of vibrations are left out."]}, "run_times": {"this_property": ["Choice of a supercell: 2 s on 16 vCPUs (Intel Xeon).", "r²SCAN single point, 3 runs (8 atoms, 1,296 k-points): 19 to 21 s each on 4 vCPUs (AMD EPYC), summing to 59 s.", "r²SCAN single point, 4 runs (48 atoms): from 54 s (3×3×3 k-mesh, spin-polarised) to 4.2 min (6×6×6 k-mesh) on 16 vCPUs (AMD EPYC), summing to 8.4 min.", "r²SCAN relaxation in a fixed cell, 6 runs (48 atoms, 3×3×3 k-mesh): from 45 s to 89 s (both of those: 5 steps) on 16 vCPUs (AMD EPYC), summing to 6.5 min.", "Together these used 4.1 vCPU-hours.", "Its runs, timed or not, include those on the perfect crystal, but not any shared ones behind its elements' energies and its competing phases."]}}